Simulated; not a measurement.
{"formula": "Ca2NiCoSi4O12", "space_group": "C2", "property": "magnetic ordering temperature, exchange couplings and magnons", "method": {"name": "r²SCAN+U (U = 2.4 eV on Ni and 2.3 eV on Co) fit to collinear orders' energies, with a classical Monte Carlo", "program": "The DFT code and UppASD 6.0.2", "known_error": "On oxides and fluorides with a U it was mostly too low, and came within a quarter of the measured ordering temperature for 7 of 9 in our first test but only 1 of 11 in a second, where it gave 0.1 to 2 times the measured one, and it was far too high for a ferromagnetic iodide."}, "notes": ["The couplings are from the energies of collinear orders, with the relaxed crystal held. 15 runs were made, in cells of up to 40 atoms. The k-meshes have 24 to 45 points.", "The magnons are from linear spin-wave theory without anisotropy.", "The Curie–Weiss temperature is much rougher than an ordering temperature, and can have the wrong sign where couplings compete.", "A coupling's neighbours are the number of such pairs that an atom of its first site has, on average.", "With a U the couplings and magnons may still be too strong. Classical spins order too low, which can hide that in the temperature.", "The remaining notes are on the crystal's structure and ground state.", "In our tests on oxides, the gap in r²SCAN with a U missed measured ones by 0.5 eV on average, and was about as often too wide as too narrow.", "r²SCAN+U can choose the wrong magnetic order, or give one to a crystal that really has none."], "values": {"neel_temperature_K": 12, "mean_field_temperature_K": 19, "curie_weiss_temperature_K": 5.8, "model_keeps_the_order": true, "magnon_bandwidth_meV": 6.9, "fastest_magnon_speed_km_per_s": 0.97, "slowest_magnon_speed_km_per_s": 0.81, "mean_spins_with_what_they_induce_μB": {"Ni": 2.0, "Co": 3.0}, "chief_couplings": [{"pair": "Ni–Co", "distance_Å": 3.09, "neighbours": 2, "spins": "parallel", "J_meV": 1.61}, {"pair": "Ni–Co", "distance_Å": 5.65, "neighbours": 2, "spins": "opposed", "J_meV": -0.56}, {"pair": "Ni–Ni", "distance_Å": 5.25, "neighbours": 2, "spins": "parallel", "J_meV": 0.04}, {"pair": "Ni–Ni", "distance_Å": 6.62, "neighbours": 4, "spins": "opposed", "J_meV": -0.17}, {"pair": "Co–Co", "distance_Å": 5.25, "neighbours": 2, "spins": "parallel", "J_meV": 0.05}, {"pair": "Co–Co", "distance_Å": 6.62, "neighbours": 4, "spins": "opposed", "J_meV": -0.12}]}, "structure": {"cell": {"a": 9.801, "b": 8.915, "c": 5.249, "beta": 105.81}, "sites": [["Ca", "2a", 0, 0, 0], ["Ca", "2b", 0, 0.4039, 0.5], ["Ni", "2a", 0, 0.6106, 0], ["Co", "2b", 0, 0.7936, 0.5], ["Si", "4c", 0.2131, 0.1092, 0.521], ["Si", "4c", 0.2124, 0.295, 0.0194], ["O", "4c", 0.1167, 0.6134, 0.3915], ["O", "4c", 0.1174, 0.7893, 0.8982], ["O", "4c", 0.1386, 0.4524, 0.9284], ["O", "4c", 0.1398, 0.952, 0.4283], ["O", "4c", 0.1482, 0.1832, 0.755], ["O", "4c", 0.1498, 0.2208, 0.2561]], "relaxed_in": "r²SCAN+U (U = 2.4 eV on Ni and 2.3 eV on Co)", "starting_structure": "a calculated one from the Materials Project"}, "ground_state": {"method": "r²SCAN+U", "program": "dft", "energy_above_hull_meV_per_atom": 0, "magnetic_order": "antiferromagnetic"}, "notes_on_the_results": {"notes": ["They are fitted to E = −Σ J e·e over pairs of unit vectors, so a positive J favours parallel spins. There are 7 couplings, out to 6.8 Å, which take in those of longer bonds. Of the couplings, 1 is too small to tell from none, and taken as none. The fit misses the energies by 0.01 meV per spin, where those energies span 4.3 meV per spin.", "All of one atom's couplings add up to: Ni +5.09, Co +4.92 meV. In such a sum each counts as positive where it favours this order. In the model, parallel spins lie 1.7 meV per spin above this order, with the structure held.", "In the model this order is stable against every small turn, so no spiral, canting or other order lies lower.", "With the same couplings, quantum spins that all had one S would have mean-field and Curie–Weiss temperatures (S + 1)/S times as large as these classical ones. But the model's moments differ in size, and if the real spins do too, no such factor holds."]}, "run_times": {"this_property": ["r²SCAN+U single point, 13 runs (40 atoms, spin-polarised): from 26 s (24 k-points) to 50 s (30 k-points) on 16 vCPUs (AMD EPYC), summing to 7.5 min.", "r²SCAN+U single point, 2 runs (20 atoms, 45 k-points, spin-polarised): 45 to 50 s each on 4 vCPUs (AMD EPYC).", "UppASD, classical Heisenberg Monte Carlo temperature scan with the model's ground state and spin waves (4 spins and 20 couplings per cell, supercells of some thousands of spins): 13 s on 16 vCPUs (Intel Xeon).", "Together these used 2.2 vCPU-hours."]}}